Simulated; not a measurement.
{"formula": "Ba7Nb3O15", "space_group": "P1", "property": "refractive index and optical absorption", "method": {"name": "r²SCAN by independent particles, moved to HSE06's gap, without excitons, local fields, phonons or spin–orbit coupling", "program": "dft", "known_error": "We have no test on magnets, and in our tests on 54 other crystals with direct gaps over 1.2 eV, it missed the refractive index measured below the gap by 3% on average."}, "notes": ["The onsets share the error of HSE06's gap. We have no test on such magnets, and in our tests on 44 magnetic insulators of 3d metals HSE06 missed the measured gap by 0.7 eV on average.", "Coordinates of k are in the reciprocal axes of the conventional cell.", "The remaining notes are on the crystal's structure and ground state.", "Where the moments lie on non-metals, the gap in r²SCAN can be far narrower than a hybrid functional's.", "r²SCAN can choose the wrong magnetic order, or give one to a crystal that really has none."], "caution": "Some of these results are doubtful; see the notes after them.", "values": {"refractive_index_at_long_wavelengths": 2.01, "electronic_permittivity": 4.06, "refractive_index_at_589_nm": 2.09, "refractive_index_at_589_nm_by_polarisation": {"at 3° from c": 2.04, "at 12° from b": 2.07, "nearly perpendicular to the bc plane": 2.18}, "birefringence_at_long_wavelengths": 0.082, "birefringence_at_589_nm": 0.141, "abbe_number": null, "onset_of_direct_absorption_at_1_per_μm_eV": 2.32, "onset_above_band_gap_eV": 0.11, "onset_of_direct_absorption_at_10_per_μm_eV": 5.85, "direct_absorption_at_589_nm_per_μm": 0, "efficiency_of_an_ideal_solar_cell_0.5_μm_thick_by_direct_absorption_percent": 13.8}, "structure": {"cell": {"a": 8.987, "b": 10.663, "c": 10.738, "alpha": 79.07, "beta": 63.9, "gamma": 64.6}, "sites": [["Ba", "1a", 0, 0, 0], ["Ba", "1a", -0.0061, 0.9224, 0.6448], ["Ba", "1a", 0.0995, 0.124, 0.2633], ["Ba", "1a", 0.1675, 0.3265, 0.835], ["Ba", "1a", 0.1804, 0.474, 0.1773], ["Ba", "1a", 0.3098, 0.5252, 0.4304], ["Ba", "1a", 0.4077, 0.7284, 0.0633], ["Ba", "1a", 0.4175, 0.9207, 0.6449], ["Ba", "1a", 0.515, 0.1332, 0.2737], ["Ba", "1a", 0.6437, 0.1739, 0.5265], ["Ba", "1a", 0.6579, 0.3199, 0.8681], ["Ba", "1a", 0.7372, 0.5119, 0.4432], ["Ba", "1a", 0.822, 0.6483, 0.7046], ["Ba", "1a", 0.8401, 0.7231, 0.054], ["Nb", "1a", 0.0919, 0.2233, 0.5716], ["Nb", "1a", 0.3157, 0.6141, 0.7525], ["Nb", "1a", 0.4338, 0.8236, 0.3511], ["Nb", "1a", 0.5085, 0.0332, 0.9501], ["Nb", "1a", 0.7314, 0.4246, 0.1328], ["Nb", "1a", 0.9431, 0.8243, 0.3522], ["O", "1a", 0.0545, 0.7586, 0.1591], ["O", "1a", 0.0704, 0.0913, 0.7311], ["O", "1a", 0.1409, 0.5768, 0.7048], ["O", "1a", 0.1515, 0.8246, 0.3567], ["O", "1a", 0.1614, 0.2972, 0.3822], ["O", "1a", 0.1377, 0.7887, 0.8294], ["O", "1a", 0.2693, 0.0048, 0.4432], ["O", "1a", 0.2915, 0.0185, 0.9771], ["O", "1a", 0.293, 0.5013, 0.9078], ["O", "1a", 0.3316, 0.1895, 0.5641], ["O", "1a", 0.3813, 0.2019, 0.0794], ["O", "1a", 0.3588, 0.7329, 0.5355], ["O", "1a", 0.4529, 0.9158, 0.1682], ["O", "1a", 0.4394, 0.4448, 0.6252], ["O", "1a", 0.4964, 0.4508, 0.1368], ["O", "1a", 0.5329, 0.1472, 0.7958], ["O", "1a", 0.5395, 0.6443, 0.2601], ["O", "1a", 0.536, 0.6278, 0.7181], ["O", "1a", 0.6429, 0.8229, 0.3479], ["O", "1a", 0.6884, 0.8589, 0.8747], ["O", "1a", 0.6594, 0.3518, 0.3224], ["O", "1a", 0.6792, 0.0709, 1.0033], ["O", "1a", 0.7525, 0.5566, 0.9732], ["O", "1a", 0.7711, 0.8898, 0.5436], ["O", "1a", 0.8507, 0.0158, 0.2854], ["O", "1a", 0.879, 0.2661, 0.0233], ["O", "1a", 0.9118, 0.4613, 0.1614], ["O", "1a", 0.9026, 0.1962, 0.5471], ["O", "1a", 0.9502, 0.3817, 0.6817], ["O", "1a", 0.9706, 0.6329, 0.4172]], "relaxed_in": "r²SCAN", "starting_structure": "a guess, made by putting other elements into another crystal's structure, and relaxing or resizing it with learned potentials"}, "ground_state": {"method": "r²SCAN", "program": "dft", "energy_above_hull_meV_per_atom": 24, "magnetic_order": "ferromagnetic", "kind_of_order_is_decided_in_this_method": false}, "notes_on_the_results": {"notes": ["Every transition is moved up by 1.26 eV, which makes the least direct gap 2.30 eV, as in HSE06. The band gap in HSE06 is 2.21 eV, and without phonons nothing is absorbed between the two.", "The transition across r²SCAN's least direct gap, at a point near k = (0.39, −0.03, 0.69), is forbidden or nearly so: its Kane energy 2|p|²/m is under 0.01 eV. No transition at that point up to 3.0 eV higher has a mean Kane energy of 1 eV.", "Some polarisation reaches 1 per μm at 2.30 eV, but from 4.52 to 4.78 eV none does, and only at 5.50 eV do they all. The first polarisation lies at 47° from a and the last at 20° from b, 84° apart. In between, the strongest absorption falls back to 0.26 per μm, at 4.68 eV.", "Up to 9 eV, the mean ε₂, smoothed, has peaks of 0.61 at 3.6 eV and 5.5 at 7.1 eV.", "The mean index rises by 0.0444 from 656 to 486 nm, for an Abbe number of 24.7, which doesn't count, since the crystal absorbs at or near those wavelengths.", "Sunlight (AM1.5G) offers 10.4 mA/cm² above the band gap of 2.21 eV, of which a film 500 nm thick on a mirror, with no reflection at its front, absorbs 7.9 by direct transitions. With only the radiative loss of a perfect absorber with that gap, a film's efficiency would be 13.8%. That is as uncertain as the absorption near the edge.", "The shift exceeds the gap that it corrects, so the strength of the absorption near the edge is uncertain. Where that absorption is strong, the index is uncertain too, even at long wavelengths. In a magnet one shift for all transitions is crude, and those within an ion's own shell, which colour many such crystals, are missing.", "A weaker band lies below the main absorption, and the onset at 1 per μm may be either's.", "The remaining notes are on the crystal's structure and ground state.", "The magnetic order is undecided, since the lowest states are too close to rank with confidence."]}, "run_times": {"this_property": ["HSE06 single point with band energies (50 atoms, 12 k-points, bands at 7 k-points, spin-polarised): 5.8 min on 32 vCPUs (AMD EPYC).", "r²SCAN single point with independent-particle optics (50 atoms, 72 k-points, 268 empty bands, spin-polarised): 81 min on 32 vCPUs (AMD EPYC).", "r²SCAN single point with independent-particle optics (50 atoms, 72 k-points, 1 k-point for the optics, 166 empty bands, spin-polarised): 19 min on 16 vCPUs (AMD EPYC).", "Together these used 51 vCPU-hours."]}}